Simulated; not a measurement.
{"formula": "La4ReBr5", "space_group": "C2/m", "property": "Bader charges", "method": {"name": "r²SCAN+rVV10, with Bader's analysis of the density", "program": "our DFT code", "known_error": "In our tests on over 100 crystals, our DFT code's and VASP's mean charges of an element differed by 0.01 e in the median, and by about 0.3 e at most, in perchlorates, where our DFT code's match a calculation with all the electrons."}, "notes": ["Sites are numbered by element in the order of the structure's list, and are given only where an element's atoms differ by 0.05 e or more.", "A Bader charge is not an oxidation state: in a salt it's usually smaller, and in an alloy it also counts how the atoms share the space.", "Our own script averages the atoms' charges, and gives any maximum of the density on a bond between two like atoms of a non-metal or metalloid to those atoms.", "Electrons between the atoms, as in an electride, count as an atom's unless the density has a maximum there.", "The values leave out spin–orbit coupling."], "values": {"mean_charges_e": {"La": 1.47, "Re": -2.08, "Br": -0.76}, "charges_of_unlike_sites_e": {"La1": 1.42, "La2": 1.51, "Br1": -0.81, "Br2": -0.72, "Br3": -0.77}, "mean_basin_volumes_Å3": {"La": 24.5, "Re": 35.3, "Br": 40.4}}, "structure": {"cell": {"a": 18.656, "b": 4.293, "c": 9.002, "beta": 108.35}, "sites": [["La", "4i", 0.1483, 0, 0.0771], ["La", "4i", 0.4898, 0, 0.7636], ["Re", "2a", 0, 0, 0], ["Br", "2c", 0, 0, 0.5], ["Br", "4i", 0.3181, 0, 0.6655], ["Br", "4i", 0.3347, 0, 0.1631]], "relaxed_in": "r²SCAN+rVV10", "starting_structure": "a calculated one from the Alexandria database"}, "ground_state": {"method": "r²SCAN+rVV10", "program": "our DFT code", "energy_above_hull_meV_per_atom": 49, "magnetic_order": "none"}, "notes_on_the_results": {"notes": ["The remaining notes are on the crystal's structure and ground state.", "Spin–orbit coupling takes the ground state's density of states at the Fermi level from 0.48 to 0.35 per eV per atom."]}, "run_times": {"this_property": ["Our DFT code, r²SCAN+rVV10 single point with Bader charges (10 atoms, 288 k-points): 23 s on 16 vCPUs (Intel Xeon)."]}}